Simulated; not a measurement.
{"material": "amorphous Ta₉₁Y₉ oxide", "family": "amorphous high-κ oxides", "design": {"base": "Ta", "second": "Y", "second_percent": 9, "third": null, "third_percent": 0, "fourth": null, "fourth_percent": 0, "nitrogen": 0}, "nominal_atomic_percent": {"O": 70.67, "Ta": 26.69, "Y": 2.64}, "method": "One cell of this glass, which learned potentials quenched from the melt and DFT then relaxed. One cell's values scatter about the glass's. Springs kept the hot anions from pairing. So fast a quench leaves more disorder than a real glass has, and the composition may really crystallise or unmix. VASP then calculated the cells in r²SCAN+rVV10 at one k-point, without spin. A cell counts as relaxed if no force is over 0.15 eV/Å. A learned potential proposes how the ions follow a strain or a field, and directions in which it slides are pinned. That can leave one cell's modulus a fifth too high. The moduli are Voigt's averages, an upper bound. Neighbours are counted within 1.32 times the cation's usual distance to its three nearest anions, and their means are over the cations. The mean bond length averages each kind of bond's median. The formation energy is from the elements' crystals and molecules, whose runs had their own cutoff and k-meshes, with no correction. The electrons' responses are plain r²SCAN's. The spectrum is of independent electrons on a finer mesh, with the empty bands raised by HSE06's shift. Tauc's line is fitted where α is 30,000 to 200,000 per cm, and no gap is given where it ends well below the cells' lowest transitions. The index is at 633 nm, from ε∞ in a finite field, with that spectrum's dispersion.", "check_against_measurements": {"summary": "Against measurements on dense films and bulk glasses of oxides and oxynitrides, this method's mean error, and its root-mean-square error in a change, were: density 1% low and 5% (45 cases); Young's modulus 18% low and 21% (29 cases); index 1% high and 3% (34 cases); dielectric constant κ 3% low and 37% (76 cases); Tauc gap 13% low and 23% (31 cases, and 1 with no value). Over amorphous materials of all sorts, they were 1% high and 2% for 50 bond lengths, and 1% high and 13% for 53 coordination numbers. No formation energy or thermal conductivity was compared.", "properties": {"density": {"bar": "met", "least_change_taken_as_resolved": "12%"}, "Young's modulus": {"bar": "missed, with an error in a change of 21% (23% among films), against a bar of 11% and 64% for predicting no change", "least_change_taken_as_resolved": "26%"}, "refractive index": {"bar": "missed, with an error in a change of 4.1% among films, against a bar of 3.5% and 19% for predicting no change", "least_change_taken_as_resolved": "7%"}, "dielectric constant κ": {"bar": "missed, with an error in a change of 37% (45% among films), against a bar of 15% and 90% for predicting no change", "least_change_taken_as_resolved": "57%"}, "Tauc gap": {"bar": "missed, with an error in a change of 23%, against a bar of 9% and 39% for predicting no change", "least_change_taken_as_resolved": "26%"}, "mean bond length": {"bar": "missed, with an error in a change of 2.7% among films, against a bar of 2% and 22% for predicting no change", "least_change_taken_as_resolved": "4%"}, "mean coordination number": {"bar": "missed, with an error in a change of 13% (15% among films), against a bar of 10% and 69% for predicting no change", "least_change_taken_as_resolved": "17%"}}}, "atoms_in_the_cell": {"O": 73, "Ta": 28, "Y": 2}, "density_g_per_cm3": 7.13, "youngs_modulus_gpa": 83.479, "mean_coordination": 5.6, "mean_bond_length_angstrom": 1.98, "formation_energy_ev_per_atom": -3.056, "bulk_modulus_gpa": 55.329, "shear_modulus_gpa": 33.431, "failures": [], "structure_from_the_learned_potential": {"cubic_cell_side_angstrom": 11.451, "positions_angstrom": {"O": [[7.344, 3.53, 9.043], [6.832, 3.374, 6.385], [6.03, 0.613, 6.005], [5.311, 2.822, 4.152], [3.568, 6.913, 0.005], [4.846, 10.342, 7.892], [9.421, 4.211, 1.649], [5.186, 5.286, 3.217], [8.685, 5.62, 10.549], [1.462, 7.773, 5.953], [1.089, 7.684, 10.767], [2.282, 9.503, 7.82], [11.362, 4.781, 0.203], [4.878, 2.783, 8.609], [1.495, 1.993, 4.526], [0.728, 7.217, 3.513], [10.291, 7.17, 1.208], [9.331, 0.377, 9.765], [4.189, 0.467, 9.599], [6.799, 2.934, 1.677], [1.983, 9.743, 4.623], [11.367, 0.728, 0.285], [9.183, 11.042, 5.632], [1.525, 6.331, 1.409], [7.221, 5.904, 7.971], [8.794, 10.179, 2.99], [6.932, 7.596, 10.098], [10.137, 3.541, 9.24], [4.825, 5.525, 9.079], [7.533, 11.205, 0.638], [0.166, 2.92, 6.981], [2.727, 5.763, 4.322], [1.712, 10.813, 9.923], [8.316, 8.668, 7.951], [3.039, 8.298, 2.592], [9.023, 1.841, 7.269], [10.872, 9.003, 5.172], [0.526, 4.281, 3.191], [3.656, 0.482, 4.512], [7.389, 0.739, 3.582], [6.958, 6.384, 4.792], [2.668, 3.566, 5.939], [7.291, 9.173, 5.445], [5.812, 5.657, 0.271], [9.52, 2.16, 4.318], [5.322, 11.318, 2.656], [11.345, 11.396, 3.631], [8.79, 2.415, 11.112], [6.891, 0.933, 8.73], [5.066, 5.035, 6.315], [10.804, 9.656, 7.502], [1.991, 2.369, 8.702], [9.868, 10.011, 0.405], [9.996, 6.124, 8.308], [7.771, 3.875, 4.097], [9.353, 1.271, 1.993], [3.529, 1.199, 7.026], [2.688, 1.421, 11.428], [6.479, 8.777, 2.7], [0.218, 5.564, 6.076], [4.302, 8.38, 9.552], [0.879, 9.511, 0.973], [3.495, 3.865, 10.94], [3.163, 3.429, 2.643], [10.055, 6.074, 3.649], [9.272, 7.366, 5.906], [1.123, 5.105, 8.779], [9.811, 8.092, 9.994], [9.438, 4.465, 6.418], [4.441, 8.042, 4.905], [2.219, 0.022, 2.181], [1.162, 0.142, 6.192], [3.288, 9.756, 0.009]], "Ta": [[7.037, 10.612, 2.302], [2.156, 3.891, 4.051], [9.46, 0.349, 0.175], [2.568, 7.634, 4.361], [11.32, 5.769, 2.159], [1.609, 11.358, 0.267], [1.809, 2.05, 6.65], [2.456, 8.253, 0.819], [9.668, 4.186, 10.986], [3.45, 9.992, 9.264], [9.209, 9.211, 6.386], [10.858, 8.418, 11.444], [3.396, 2.304, 9.852], [11.141, 4.699, 7.725], [8.402, 2.911, 2.508], [1.833, 0.1, 3.96], [0.956, 9.68, 6.487], [9.554, 0.196, 3.914], [5.996, 4.655, 4.716], [5.42, 0.992, 4.273], [8.638, 3.02, 5.849], [8.417, 1.956, 9.056], [5.203, 0.705, 7.773], [10.933, 6.963, 5.05], [5.269, 6.792, 10.38], [8.465, 7.06, 8.993], [6.265, 8.053, 4.449], [6.003, 4.463, 7.965]], "Y": [[1.865, 5.483, 10.746], [4.919, 4.093, 1.416]]}}, "structure_relaxed_by_dft": {"cubic_cell_side_angstrom": 11.43, "positions_angstrom": {"O": [[7.322, 3.528, 9.057], [6.818, 3.393, 6.374], [6.03, 0.636, 6.0], [5.299, 2.828, 4.141], [3.595, 6.889, 0.036], [4.856, 10.313, 7.898], [9.375, 4.214, 1.63], [5.155, 5.303, 3.203], [8.688, 5.637, 10.525], [1.425, 7.746, 5.96], [1.13, 7.686, 10.73], [2.285, 9.483, 7.808], [11.359, 4.772, 0.212], [4.876, 2.765, 8.575], [1.483, 1.985, 4.506], [0.709, 7.209, 3.505], [10.273, 7.153, 1.171], [9.352, 0.38, 9.733], [4.184, 0.466, 9.597], [6.771, 2.886, 1.655], [1.989, 9.709, 4.636], [11.367, 0.719, 0.3], [9.16, 11.046, 5.629], [1.535, 6.357, 1.402], [7.203, 5.903, 7.971], [8.769, 10.143, 2.971], [6.927, 7.612, 10.108], [10.114, 3.542, 9.215], [4.797, 5.508, 9.071], [7.526, 11.193, 0.612], [0.157, 2.91, 6.971], [2.7, 5.749, 4.312], [1.714, 10.786, 9.91], [8.266, 8.677, 7.94], [3.048, 8.282, 2.61], [9.0, 1.844, 7.251], [10.841, 9.011, 5.157], [0.513, 4.274, 3.159], [3.653, 0.492, 4.528], [7.381, 0.717, 3.572], [6.974, 6.37, 4.774], [2.668, 3.546, 5.925], [7.262, 9.17, 5.421], [5.837, 5.62, 0.269], [9.498, 2.151, 4.286], [5.303, 11.3, 2.639], [11.332, 11.367, 3.614], [8.796, 2.403, 11.088], [6.89, 0.922, 8.733], [5.047, 5.042, 6.301], [10.772, 9.645, 7.51], [1.969, 2.369, 8.698], [9.852, 9.982, 0.417], [9.962, 6.115, 8.276], [7.754, 3.863, 4.08], [9.336, 1.261, 1.984], [3.507, 1.174, 7.047], [2.699, 1.431, 11.43], [6.444, 8.742, 2.679], [0.223, 5.539, 6.052], [4.28, 8.335, 9.537], [0.885, 9.488, 0.976], [3.487, 3.864, 10.917], [3.144, 3.419, 2.62], [10.019, 6.075, 3.646], [9.241, 7.361, 5.914], [1.121, 5.107, 8.765], [9.824, 8.101, 9.936], [9.422, 4.466, 6.39], [4.42, 8.004, 4.933], [2.252, 11.415, 2.187], [1.147, 0.136, 6.17], [3.304, 9.757, 0.016]], "Ta": [[7.014, 10.575, 2.269], [2.138, 3.878, 4.035], [9.461, 0.348, 0.169], [2.57, 7.627, 4.374], [11.304, 5.799, 2.175], [1.64, 11.335, 0.282], [1.805, 2.038, 6.643], [2.463, 8.238, 0.832], [9.66, 4.193, 10.982], [3.454, 9.965, 9.256], [9.175, 9.22, 6.383], [10.858, 8.411, 11.399], [3.392, 2.297, 9.83], [11.114, 4.686, 7.715], [8.378, 2.897, 2.497], [1.836, 0.09, 3.962], [0.94, 9.654, 6.492], [9.533, 0.185, 3.892], [5.98, 4.666, 4.703], [5.419, 0.994, 4.254], [8.621, 3.016, 5.824], [8.418, 1.96, 9.046], [5.211, 0.703, 7.767], [10.901, 6.959, 5.061], [5.269, 6.769, 10.375], [8.444, 7.064, 8.989], [6.244, 8.03, 4.435], [5.992, 4.455, 7.955]], "Y": [[1.878, 5.479, 10.723], [4.908, 4.073, 1.411]]}}, "run_times": ["melt and quench on the learned potential PET-MAD-S 1.6 (with VASP's single points, to correct its pressure), 6 runs (102 to 103 atoms): 6,411 to 10,492 s each on 4 vCPUs (AMD EPYC).", "r²SCAN+rVV10 relaxation in VASP, 6 runs (102 to 103 atoms): 381 to 3,103 s each on 16 vCPUs (AMD EPYC, Intel Xeon).", "r²SCAN response to a field in VASP, 4 runs (102 to 103 atoms): 2,335 to 4,666 s each on 16 vCPUs (AMD EPYC).", "r²SCAN+rVV10 force constants in VASP, 4 runs (102 to 103 atoms): 524 to 835 s each on 16 vCPUs (AMD EPYC, Intel Xeon).", "r²SCAN+rVV10 elastic constants in VASP, 6 runs (102 to 103 atoms): 1,132 to 2,086 s each on 16 vCPUs (AMD EPYC, Intel Xeon).", "HSE06 levels in VASP, 4 runs (102 to 103 atoms): 269 to 408 s each on 16 vCPUs (AMD EPYC, Intel Xeon).", "r²SCAN optical spectrum in VASP, 4 runs (102 to 103 atoms): 913 to 1,246 s each on 16 vCPUs (AMD EPYC)."]}